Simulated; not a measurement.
{"formula": "MgBeSn2P4", "space_group": "I-4", "property": "point defect", "of": {"defect": "interstitial H"}, "method": {"name": "HSE06 supercell at one k-point, with the atoms held where r²SCAN left them after a search in PBEsol, and corrected for its size", "program": "VASP 6.6.1, with our DFT code for the band gap and the permittivities, and pydefect 0.10.1 for the correction", "known_error": "This sort of defect wasn't checked systematically, but donors' levels deeper than 0.1 eV were 0.3 eV from measured ones on average, and anion vacancies' 0.5 eV."}, "notes": ["Charges from +1 to −1 were calculated, in a supercell of 48 atoms whose images lie 10.5 Å apart. There, at one mean-value k-point, away from Γ, VASP relaxed ten defect structures with PBEsol, and then, with r²SCAN, the best at each charge that the defect held. A relaxation stops, often at its first step in the second functional, once it is predicted to gain under 4 meV more in the first or 8 meV in the second, and that gain is counted. One that runs out of steps may have up to 50 meV left. The size correction (after Kumagai and Oba) uses a static permittivity of 11.4 to 11.7 by axis.", "Only its likeliest places were calculated, so a lower one may have been missed. Only the nearest neighbours are listed, so longer bonds may be left out.", "The remaining notes are on the crystal's structure and ground state.", "The gap in r²SCAN is typically 20 to 30% too narrow, by our tests."], "values": {"host_band_gap_eV": 1.88, "stable_charges": [1, -1], "transition_levels": [{"charges": "+1/-1", "above_valence_band_eV": 1.29, "below_conduction_band_eV": 0.59}]}, "structure": {"cell": {"a": 5.613, "c": 11.34}, "sites": [["Mg", "2a", 0, 0, 0], ["Be", "2c", 0, 0.5, 0.25], ["Sn", "2b", 0, 0, 0.5], ["Sn", "2d", 0, 0.5, 0.75], ["P", "8g", 0.2251, 0.2739, 0.1346]], "relaxed_in": "r²SCAN", "starting_structure": "a calculated one from the Open Quantum Materials Database"}, "ground_state": {"method": "r²SCAN", "program": "our DFT code", "energy_above_hull_meV_per_atom": 30, "magnetic_order": "none"}, "notes_on_the_results": {"notes": ["VASP then ran HSE06 on three of the defect's structures and on the perfect cell, with the atoms held. Those are the states that were stable in r²SCAN or might become so, and the hybrid hasn't tested any other charge. The valence-band top is the perfect cell's highest level, moved by r²SCAN's step from its k-point to the true top, and the gap of 1.9 eV is HSE06's by our DFT code. These values leave out spin–orbit coupling, which narrows the ground state's gap by 0.02 eV.", "As the Fermi level rises through the gap, the defect's charge goes from +1 to −1. (+1/−1) lies 1.29 eV above the valence-band top and 0.59 eV below the conduction-band bottom. It takes more than one electron at once (negative U), and there the charge 0 lies 0.33 eV higher.", "Counting from the valence-band top, the study from r²SCAN's energies, in the same gap, has (+1/−1) at 1.25 eV.", "At a charge of +1, it has 1 P at 1.43 Å. At a charge of −1, it has 1 P at 1.42 Å, and one P atom has moved 0.8 Å towards it."]}, "run_times": {"this_property": ["Our DFT code, r²SCAN single point (8 atoms, 4×4×4 k-mesh): 4 s on 4 vCPUs (AMD EPYC).", "Our DFT code, HSE06 single point with band energies (8 atoms, 75 k-points, bands at 3 k-points): 85 s on 16 vCPUs (Intel Xeon).", "Our DFT code, r²SCAN single point with band energies (8 atoms, 5×5×5 k-mesh, bands at 4 k-points): 6 s on 4 vCPUs (Intel Xeon 6975P-C).", "Our DFT code, r²SCAN DFPT Γ-point phonons, permittivity and Born charges with their ground state (8 atoms, 75 k-points, further k-points of its own for the field's response): 62 s on 4 vCPUs (Intel Xeon Platinum 8488C).", "pydefect, finite-size charge corrections, 12 runs: 2 to 3 s each on 4 vCPUs, summing to 26 s.", "Its runs, timed or not, include those on the perfect crystal, and the semilocal search for the defect's structures."]}}